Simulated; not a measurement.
{"material": "amorphous SiO₂/largely crystalline HfO₂ with an oxide layer of 75% Th and 25% Mo", "family": "dipole layers between amorphous silica and largely crystalline hafnia", "design": {"dopant": "Mo", "codopant": "Th", "share": 75}, "added_cations_1e14_per_cm2": {"Mo": 1.81, "Th": 5.44}, "method": "Learned potentials made this structure. NEP89 quenched the two films, and PET-MAD relaxed them, and then, with every mass set to 25 u, melted the middle of the stack at 5000 K, held it at 3200 K for 4.5 ps, cooled it to 1400 K in 9 ps and then to 100 K, and relaxed it. r²SCAN at 500 eV (PAW, Γ point, dipole correction) then relaxed it for up to 12 steps, towards 0.12 eV/Å. Atoms tagged 0 stayed where the potentials put them, and those tagged 2 moved as one body. The undoped stacks' and crystalline oxides' values were calculated beforehand in the DFT code, with the same PAW files. A threshold shift is the vacuum step of a blank, which is the same stack with a layer of HfO₂, less this stack's.", "check_against_measurements": "This method missed its check: for six elements, differences between mean shifts were 0.32 V off, where 0.25 was allowed and predicting no change gives 0.44. That supports a large change's direction, and not its size. The other quantities are unchecked. No measured shift was compared for Mo. No measured shift was compared for Th.", "limits": "There is no silicon channel, gate metal or fixed charge, and the layer was put at the interface by hand. The potentials have no explicit long-range electrostatics. PET-MAD's energies favour large dipoles more than r²SCAN's do, so it probably exaggerates differences between layers. The slab's free faces can set its gap. The melt's height is fixed by an assumed volume for each oxide, which the added thickness mostly repeats.", "note": "This is one small glass. Its step scatters from glass to glass by 0.6 to 1.2 V, depending on the layer, so only the mean of many is a prediction. A state's shares are as the DFT code divides it among the atoms, and another division would give other shares.", "zero_of_the_shifts": "The blank only adds HfO₂ to HfO₂, which should shift nothing, yet its vacuum step lies 0.26 ± 0.05 V from that of the stack with no layer, for an unknown cause. So the zero of these shifts is unsure by about that much, and those from the blank were mostly more negative than the measured ones.", "threshold_shift_of_all_cells_V": {"mean": -0.302, "standard_error": 0.068, "cells": 125, "mean_from_the_stack_with_no_layer": -0.033}, "r2SCAN": {"vacuum_step_hafnia_less_silica_eV": -0.465, "slab_gap_eV": 1.775, "highest_filled_state_shares": {"O": 0.96, "Si": 0.0, "Hf": 0.04, "Th": 0.0, "Mo": 0.0}, "lowest_empty_state_shares": {"O": 0.37, "Si": 0.01, "Hf": 0.01, "Th": 0.03, "Mo": 0.58}, "threshold_shift_V": -0.95, "largest_force_left_eV_per_angstrom": 0.086, "dopants": {"Mo": {"effective_coordination_number": 4.54, "oxygen_bond_angstrom": 1.825, "share_of_its_oxygens_on_Si": 0.2, "share_of_its_oxygens_on_Hf": 0.4}, "Th": {"effective_coordination_number": 5.37, "oxygen_bond_angstrom": 2.333, "share_of_its_oxygens_on_Si": 0.32, "share_of_its_oxygens_on_Hf": 0.68}}, "Si_O_Si_bridges": 40, "oxygens_on_one_Si": 16, "O_O_bonds": 0}, "structure_from_the_learned_potentials": {"cell_angstrom": [10.5, 10.5, 30.0], "elements": "O O O O O Si Si O Si Si Si O Si Si O O O Si O Si Si O O Si Si Si O O O O O Si O O O O O O O O Si O O O Si O O O O O O O O Si O O O Si Si O Si Si Si O Si O Si O O O O O Hf O O O Hf O Hf O O O O O O O Hf O O O Hf Hf O O O O Hf O O O O O O Hf Hf O Hf O Hf O O Hf O O Hf Hf O O Hf O Hf O Hf O Hf O Hf O O Hf O Hf O O Hf O O O O O O O Hf Hf O O O O Th O O Th O O O O O Th Mo O Th Th Mo O O O Th O O O", "tags": "10101100000011110010110100110001001100111010000101011100101101001011011021122222121211221221222121211111111222211122211221121112221212122121121111111111111111111111111111", "positions_angstrom": [[10.016, 7.408, 10.61], [6.463, 9.793, 5.261], [9.042, 6.355, 12.783], [7.145, 3.904, 5.642], [9.38, 4.814, 10.362], [9.284, 0.82, 9.001], [5.062, 9.721, 6.099], [4.737, 3.018, 6.185], [2.286, 0.317, 6.178], [1.471, 7.931, 7.448], [6.609, 5.971, 8.534], [3.157, 4.156, 7.915], [6.652, 6.09, 19.041], [2.323, 5.267, 11.932], [1.305, 8.179, 9.02], [2.944, 1.928, 14.248], [5.326, 6.929, 8.159], [5.747, 4.28, 6.376], [9.618, 10.028, 13.244], [3.699, 2.698, 7.375], [0.297, 8.743, 10.133], [0.459, 3.075, 14.099], [3.79, 0.089, 5.542], [1.783, 2.564, 13.315], [8.681, 3.822, 6.21], [6.807, 9.943, 8.528], [9.811, 9.95, 9.69], [1.588, 1.234, 19.068], [4.597, 8.189, 5.989], [6.177, 4.528, 7.927], [0.676, 4.201, 8.554], [3.813, 1.896, 10.109], [8.748, 3.639, 7.83], [8.982, 10.395, 5.322], [3.152, 6.297, 12.827], [6.826, 6.343, 10.105], [1.889, 9.407, 6.89], [8.011, 6.479, 7.813], [9.681, 2.22, 9.77], [7.646, 0.743, 9.026], [2.168, 4.151, 9.19], [4.516, 2.015, 8.594], [8.963, 5.386, 16.691], [9.978, 0.842, 7.538], [9.97, 1.032, 5.922], [5.452, 10.163, 7.638], [8.366, 7.775, 5.499], [2.412, 2.742, 9.942], [2.732, 6.909, 7.195], [1.201, 9.368, 11.288], [0.962, 0.732, 5.314], [3.23, 0.476, 10.736], [4.782, 2.49, 11.24], [6.349, 10.448, 15.659], [9.45, 2.54, 5.563], [2.49, 1.681, 7.052], [7.631, 8.394, 11.776], [7.912, 9.303, 5.84], [6.505, 7.799, 10.825], [6.321, 8.977, 9.724], [9.066, 6.73, 6.554], [9.823, 6.02, 11.405], [4.341, 6.862, 6.85], [4.889, 5.607, 5.945], [2.075, 0.086, 11.836], [9.337, 5.275, 5.872], [9.717, 3.742, 9.146], [2.541, 10.068, 13.276], [0.046, 7.358, 6.884], [2.509, 5.288, 10.315], [0.719, 5.495, 12.17], [7.828, 9.237, 7.474], [9.674, 9.381, 23.199], [6.558, 7.291, 14.158], [0.709, 7.014, 16.451], [0.287, 0.631, 22.92], [7.005, 7.631, 24.29], [5.854, 2.381, 24.729], [4.415, 2.379, 23.21], [3.046, 9.373, 24.672], [2.676, 9.085, 16.473], [0.602, 5.882, 24.735], [4.082, 8.331, 18.533], [5.855, 5.884, 24.729], [5.188, 0.658, 14.729], [9.959, 2.364, 21.09], [7.006, 4.132, 24.295], [3.045, 5.876, 24.683], [10.019, 9.407, 21.099], [0.287, 4.129, 22.923], [9.671, 2.381, 23.202], [0.549, 7.681, 20.504], [3.009, 0.63, 22.724], [5.534, 4.129, 22.914], [3.046, 2.372, 24.688], [9.932, 7.602, 18.98], [9.673, 5.881, 23.198], [4.429, 2.322, 21.125], [0.602, 2.378, 24.739], [4.421, 6.364, 15.536], [3.454, 3.401, 18.436], [1.756, 4.684, 16.275], [6.033, 7.383, 19.847], [9.316, 7.284, 17.158], [9.403, 4.236, 20.393], [4.189, 8.526, 14.178], [2.706, 10.101, 18.283], [5.536, 7.627, 22.904], [4.417, 5.877, 23.209], [3.012, 7.617, 22.724], [8.293, 2.385, 24.667], [3.928, 7.583, 20.461], [5.475, 3.363, 15.94], [4.395, 5.704, 21.014], [1.754, 7.626, 24.309], [1.752, 4.126, 24.315], [8.262, 4.131, 22.71], [1.222, 1.47, 12.227], [3.346, 10.363, 15.015], [8.262, 0.635, 22.71], [7.003, 0.632, 24.293], [5.44, 5.194, 18.448], [5.51, 0.656, 20.533], [8.293, 9.382, 24.66], [4.586, 3.938, 19.965], [0.035, 3.941, 18.842], [6.18, 8.87, 18.328], [3.01, 4.119, 22.731], [0.603, 9.379, 24.736], [4.419, 9.378, 23.201], [6.906, 10.148, 19.61], [1.754, 0.627, 24.311], [4.51, 0.385, 18.772], [0.29, 7.632, 22.915], [5.04, 2.098, 17.453], [5.854, 9.381, 24.723], [8.294, 5.885, 24.662], [10.164, 5.886, 21.099], [8.264, 7.629, 22.708], [2.23, 6.815, 19.601], [4.54, 9.458, 21.082], [5.532, 0.631, 22.908], [0.43, 0.602, 20.633], [8.401, 8.488, 13.559], [9.581, 1.501, 16.296], [5.94, 2.556, 19.18], [1.833, 9.388, 20.033], [5.6, 9.232, 16.408], [6.698, 5.238, 15.676], [6.709, 1.019, 16.835], [3.15, 1.162, 16.779], [1.395, 2.936, 17.47], [9.391, 0.824, 19.119], [7.151, 2.015, 13.076], [2.612, 3.8, 12.615], [9.1, 7.473, 15.124], [5.506, 5.012, 13.636], [10.189, 5.336, 14.719], [4.821, 7.008, 13.62], [7.172, 6.986, 17.726], [9.027, 1.519, 13.846], [2.763, 6.71, 17.027], [9.353, 0.174, 17.504], [0.388, 9.895, 17.41], [8.342, 4.083, 14.569], [5.244, 7.496, 11.833], [5.144, 2.824, 13.391], [8.234, 9.241, 17.339], [7.606, 10.096, 14.723], [7.726, 5.125, 19.731]]}, "structure_after_r2SCAN": {"cell_angstrom": [10.5, 10.5, 30.0], "elements": "O O O O O Si Si O Si Si Si O Si Si O O O Si O Si Si O O Si Si Si O O O O O Si O O O O O O O O Si O O O Si O O O O O O O O Si O O O Si Si O Si Si Si O Si O Si O O O O O Hf O O O Hf O Hf O O O O O O O Hf O O O Hf Hf O O O O Hf O O O O O O Hf Hf O Hf O Hf O O Hf O O Hf Hf O O Hf O Hf O Hf O Hf O Hf O O Hf O Hf O O Hf O O O O O O O Hf Hf O O O O Th O O Th O O O O O Th Mo O Th Th Mo O O O Th O O O", "tags": "10101100000011110010110100110001001100111010000101011100101101001011011021122222121211221221222121211111111222211122211221121112221212122121121111111111111111111111111111", "positions_angstrom": [[10.035, 7.337, 10.549], [6.463, 9.793, 5.261], [9.092, 6.279, 12.729], [7.145, 3.904, 5.642], [9.374, 4.752, 10.355], [9.296, 0.789, 9.004], [5.062, 9.721, 6.099], [4.737, 3.018, 6.185], [2.286, 0.317, 6.178], [1.471, 7.931, 7.448], [6.609, 5.971, 8.534], [3.157, 4.156, 7.915], [6.952, 5.997, 18.919], [2.379, 5.189, 11.917], [1.323, 8.178, 9.012], [2.987, 1.805, 14.241], [5.326, 6.929, 8.159], [5.747, 4.28, 6.376], [9.767, 9.922, 13.172], [3.699, 2.698, 7.375], [0.301, 8.698, 10.128], [0.527, 2.942, 14.036], [3.79, 0.089, 5.542], [1.862, 2.442, 13.272], [8.681, 3.822, 6.21], [6.807, 9.943, 8.528], [9.829, 9.922, 9.692], [1.978, 1.077, 18.987], [4.597, 8.189, 5.989], [6.177, 4.528, 7.927], [0.676, 4.201, 8.554], [3.771, 1.818, 10.062], [8.748, 3.639, 7.83], [8.982, 10.395, 5.322], [3.215, 6.201, 12.815], [6.843, 6.316, 10.097], [1.889, 9.407, 6.89], [8.011, 6.479, 7.813], [9.711, 2.189, 9.756], [7.658, 0.733, 9.03], [2.171, 4.12, 9.185], [4.516, 2.015, 8.594], [9.147, 5.292, 16.587], [9.978, 0.842, 7.538], [9.97, 1.032, 5.922], [5.452, 10.163, 7.638], [8.366, 7.775, 5.499], [2.383, 2.694, 9.908], [2.732, 6.909, 7.195], [1.208, 9.26, 11.308], [0.962, 0.732, 5.314], [3.174, 0.353, 10.516], [4.716, 2.329, 11.242], [6.505, 10.3, 15.517], [9.45, 2.54, 5.563], [2.49, 1.681, 7.052], [7.709, 8.369, 11.7], [7.912, 9.303, 5.84], [6.546, 7.786, 10.799], [6.321, 8.965, 9.708], [9.066, 6.73, 6.554], [9.864, 5.958, 11.362], [4.341, 6.862, 6.85], [4.889, 5.607, 5.945], [2.153, -0.027, 11.738], [9.337, 5.275, 5.872], [9.726, 3.708, 9.134], [2.822, 9.975, 13.094], [0.046, 7.358, 6.884], [2.582, 5.235, 10.303], [0.77, 5.423, 12.106], [7.828, 9.237, 7.474], [10.123, 9.236, 23.032], [6.687, 7.168, 14.069], [0.897, 6.831, 16.223], [0.736, 0.486, 22.753], [7.455, 7.485, 24.123], [6.303, 2.236, 24.563], [4.864, 2.234, 23.043], [3.495, 9.227, 24.505], [2.87, 8.911, 16.408], [1.051, 5.736, 24.568], [4.367, 8.171, 18.408], [6.304, 5.739, 24.563], [5.3, 0.501, 14.638], [10.356, 2.241, 20.942], [7.456, 3.986, 24.128], [3.494, 5.73, 24.516], [10.39, 9.261, 20.932], [0.737, 3.984, 22.756], [10.12, 2.236, 23.035], [0.888, 7.52, 20.348], [3.458, 0.484, 22.558], [5.984, 3.984, 22.747], [3.495, 2.226, 24.522], [10.312, 7.486, 18.796], [10.122, 5.736, 23.031], [4.85, 2.196, 20.959], [1.052, 2.233, 24.572], [4.632, 6.192, 15.53], [3.732, 3.272, 18.29], [1.973, 4.498, 16.16], [6.341, 7.284, 19.725], [9.545, 7.199, 17.025], [9.713, 4.093, 20.235], [4.282, 8.342, 14.19], [3.06, 9.921, 18.19], [5.985, 7.482, 22.737], [4.866, 5.732, 23.042], [3.461, 7.472, 22.557], [8.742, 2.239, 24.5], [4.244, 7.444, 20.337], [5.655, 3.217, 15.783], [4.781, 5.568, 20.846], [2.204, 7.481, 24.142], [2.202, 3.981, 24.148], [8.711, 3.986, 22.544], [1.32, 1.349, 12.18], [3.485, 10.182, 14.914], [8.711, 0.49, 22.543], [7.452, 0.486, 24.126], [5.764, 5.091, 18.274], [5.894, 0.513, 20.402], [8.742, 9.236, 24.493], [4.909, 3.809, 19.789], [0.319, 3.779, 18.675], [6.436, 8.792, 18.223], [3.459, 3.973, 22.564], [1.052, 9.233, 24.57], [4.868, 9.232, 23.034], [7.295, 10.055, 19.454], [2.204, 0.482, 24.144], [4.909, 0.185, 18.618], [0.739, 7.486, 22.748], [5.291, 1.943, 17.303], [6.304, 9.236, 24.556], [8.743, 5.74, 24.495], [10.528, 5.72, 20.919], [8.713, 7.484, 22.541], [2.554, 6.613, 19.469], [4.946, 9.316, 20.916], [5.982, 0.486, 22.741], [0.772, 0.474, 20.49], [8.552, 8.378, 13.464], [9.787, 1.377, 16.154], [6.254, 2.468, 18.951], [2.215, 9.184, 19.92], [5.842, 9.073, 16.303], [6.823, 5.154, 15.628], [6.946, 0.89, 16.639], [3.419, 0.98, 16.691], [1.676, 2.718, 17.327], [9.749, 0.762, 18.988], [7.209, 1.897, 12.975], [2.645, 3.71, 12.584], [9.264, 7.378, 15.021], [5.562, 4.928, 13.533], [10.312, 5.204, 14.65], [4.956, 6.86, 13.556], [7.439, 6.908, 17.603], [9.098, 1.407, 13.751], [2.928, 6.523, 16.946], [9.616, 0.071, 17.389], [0.668, 9.839, 17.276], [8.444, 3.998, 14.482], [5.293, 7.469, 11.801], [5.23, 2.694, 13.354], [8.505, 9.141, 17.192], [7.711, 9.964, 14.532], [8.029, 5.03, 19.607]]}, "run_times": ["melt and quench of 2 cells with the learned potential PET-MAD, 64 runs (170 atoms): 2,316 to 6,025 s each on 4 vCPUs (AMD EPYC, Intel Xeon).", "r²SCAN relaxation, 127 runs (170 atoms): 137 to 1,621 s each on 16 vCPUs (AMD EPYC, Intel Xeon).", "HSE06 single point, 4 runs (170 atoms): 528 to 2,302 s each on 16 vCPUs (AMD EPYC, Intel Xeon)."]}